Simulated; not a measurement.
{"material": "amorphous SiO₂/largely crystalline HfO₂ with an oxide layer of 75% Pb and 25% Sm", "family": "dipole layers between amorphous silica and largely crystalline hafnia", "design": {"dopant": "Pb", "codopant": "Sm", "share": 25}, "added_cations_1e14_per_cm2": {"Pb": 5.44, "Sm": 1.81}, "method": "Learned potentials made this structure. NEP89 quenched the two films, and PET-MAD relaxed them, and then, with every mass set to 25 u, melted the middle of the stack at 5000 K, held it at 3200 K for 4.5 ps, cooled it to 1400 K in 9 ps and then to 100 K, and relaxed it. r²SCAN in our DFT code at 500 eV (PAW, Γ point, dipole correction) then relaxed it for up to 12 steps, towards 0.12 eV/Å. Atoms tagged 0 stayed where the potentials put them, and those tagged 2 moved as one body. The undoped stacks' and crystalline oxides' values were calculated beforehand in our DFT code, with the same PAW files. A threshold shift is the vacuum step of a blank, which is the same stack with a layer of HfO₂, less this stack's. The learned potential is poor for open 4f shells, so it melted Y in place of Sm, and only the DFT relaxation tells the two apart. There Sm is trivalent, with its 4f electrons held in the core, so their levels are left out of the gap.", "check_against_measurements": "This method missed its check: for six elements, differences between mean shifts were 0.32 V off, where 0.25 was allowed and predicting no change gives 0.44. That supports a large change's direction, and not its size. The other quantities are unchecked. No measured shift was compared for Pb. No measured shift was compared for Sm.", "limits": "There is no silicon channel, gate metal or fixed charge, and the layer was put at the interface by hand. The potentials have no explicit long-range electrostatics. PET-MAD's energies favour large dipoles more than r²SCAN's do, so it probably exaggerates differences between layers. The slab's free faces can set its gap. The melt's height is fixed by an assumed volume for each oxide, which the added thickness mostly repeats.", "note": "This is one small glass. Its step scatters from glass to glass by 0.6 to 1.2 V, depending on the layer, so only the mean of many is a prediction. A state's shares are as our DFT code divides it among the atoms, and another division would give other shares.", "caution": "Some of these results are doubtful; see the notes after them.", "zero_of_the_shifts": "The blank only adds HfO₂ to HfO₂, which should shift nothing, yet its vacuum step lies 0.26 ± 0.05 V from that of the stack with no layer, for an unknown cause. So the zero of these shifts is unsure by about that much, and those from the blank were mostly more negative than the measured ones.", "threshold_shift_of_all_cells_V": {"mean": -0.701, "standard_error": 0.072, "cells": 126, "mean_from_the_stack_with_no_layer": -0.436}, "r2SCAN": {"vacuum_step_hafnia_less_silica_eV": 0.306, "slab_gap_eV": 3.103, "highest_filled_state_shares": {"Si": 0.0, "O": 0.96, "Hf": 0.04, "Pb": 0.0, "Sm": 0.0}, "lowest_empty_state_shares": {"Si": 0.04, "O": 0.39, "Hf": 0.01, "Pb": 0.56, "Sm": 0.01}, "threshold_shift_V": -1.268, "largest_force_left_eV_per_angstrom": 0.102, "dopants": {"Pb": {"effective_coordination_number": 3.82, "oxygen_bond_angstrom": 2.407, "share_of_its_oxygens_on_Si": 0.28, "share_of_its_oxygens_on_Hf": 0.84}, "Sm": {"effective_coordination_number": 5.46, "oxygen_bond_angstrom": 2.331, "share_of_its_oxygens_on_Si": 0.46, "share_of_its_oxygens_on_Hf": 0.77}}, "Si_O_Si_bridges": 41, "oxygens_on_one_Si": 13, "O_O_bonds": 0}, "structure_from_the_learned_potentials": {"cell_angstrom": [10.5, 10.5, 30.0], "elements": "Si O Si O O Si Si O Si O O O O Si O Si O O O O Si O Si O O Si Si Si O O O O Si O O Si O O O Si O O O Si O Si O O O O O O O Si Si O O O O O O O Si Si Si O Si O O Si O O Hf Hf Hf Hf Hf O O O Hf Hf O Hf Hf O O O O O O Hf O O O O O O Hf Hf O Hf O O O O O O Hf O O O Hf O Hf O Hf Hf O O O O O Hf O Hf O O O O O Hf Hf O Hf Hf O O O O O O O O O O O O Pb Pb O Pb Pb O O Sm Pb Sm Pb O O", "tags": "11110010100100000000010111100001010100101010001010110011000111111111001122212222211122112112121211111212111212122212112122121212122112212111212211111111111111111", "positions_angstrom": [[7.115, 4.762, 9.317], [3.786, 9.776, 14.371], [8.287, 4.612, 12.01], [8.562, 8.251, 11.372], [0.617, 8.298, 5.977], [5.634, 7.336, 8.658], [5.589, 3.966, 11.667], [6.863, 6.361, 9.107], [9.046, 9.808, 11.336], [8.092, 10.269, 8.053], [0.619, 5.64, 6.113], [4.69, 7.735, 9.939], [3.835, 1.949, 5.487], [0.667, 4.243, 6.943], [4.625, 6.351, 7.832], [8.202, 0.136, 6.459], [4.425, 3.103, 7.728], [7.179, 9.641, 5.647], [0.771, 4.534, 8.541], [8.822, 2.155, 8.687], [4.677, 1.736, 8.567], [5.833, 4.074, 10.037], [8.435, 2.931, 7.321], [2.321, 8.852, 9.947], [4.208, 4.783, 11.91], [2.632, 4.798, 11.74], [2.658, 1.805, 10.94], [1.352, 7.004, 6.573], [7.817, 1.752, 6.336], [5.42, 7.312, 5.485], [9.778, 3.491, 6.621], [10.395, 9.757, 10.495], [3.579, 0.453, 6.13], [8.979, 10.234, 15.405], [2.006, 3.444, 6.51], [6.681, 1.449, 17.172], [9.753, 10.49, 5.978], [1.272, 7.04, 8.206], [5.455, 1.043, 16.189], [5.799, 8.831, 6.052], [2.866, 0.997, 12.345], [2.869, 7.014, 6.024], [8.807, 3.298, 12.76], [7.788, 0.97, 9.102], [6.238, 1.427, 8.891], [0.658, 9.84, 6.475], [8.342, 4.531, 10.358], [2.009, 0.063, 5.92], [9.13, 5.892, 12.5], [0.725, 9.852, 8.084], [8.005, 0.354, 10.606], [7.783, 5.34, 17.725], [3.978, 0.544, 7.708], [3.627, 3.347, 6.332], [9.745, 7.126, 11.666], [1.648, 0.995, 9.962], [5.976, 8.555, 7.645], [4.214, 4.76, 5.734], [7.401, 4.099, 7.844], [1.867, 5.382, 12.983], [10.272, 6.46, 10.243], [4.014, 1.839, 10.047], [10.088, 10.445, 14.282], [0.968, 5.954, 9.339], [3.207, 7.68, 10.621], [2.126, 3.357, 11.172], [1.188, 9.988, 9.611], [6.721, 4.907, 12.382], [4.566, 9.791, 5.569], [4.319, 6.324, 6.229], [3.37, 7.914, 12.188], [2.39, 6.051, 10.385], [6.857, 4.45, 22.983], [9.444, 2.697, 24.081], [4.194, 9.699, 24.074], [9.74, 6.392, 17.269], [9.446, 9.696, 24.079], [8.297, 0.95, 24.507], [5.448, 6.198, 22.498], [2.726, 6.199, 22.694], [1.61, 4.45, 22.985], [0.883, 6.142, 20.229], [4.164, 8.209, 20.619], [2.296, 0.785, 14.55], [9.443, 6.196, 24.081], [5.488, 4.453, 24.458], [8.4, 7.809, 18.31], [6.762, 4.722, 20.755], [0.237, 7.952, 24.447], [3.846, 4.856, 16.783], [0.315, 1.402, 14.36], [1.61, 7.95, 22.978], [5.957, 2.528, 18.221], [8.296, 4.45, 24.509], [6.866, 8.029, 20.757], [0.237, 4.445, 24.455], [6.796, 0.86, 20.863], [8.389, 2.759, 19.557], [2.722, 2.664, 20.291], [7.604, 6.416, 19.679], [0.839, 7.026, 18.28], [6.859, 7.945, 22.979], [9.508, 5.738, 19.629], [2.723, 2.702, 22.698], [4.346, 1.355, 20.273], [1.549, 4.344, 20.902], [4.319, 4.025, 20.357], [0.199, 2.692, 22.499], [5.96, 2.705, 20.276], [7.978, 6.196, 22.688], [7.477, 0.199, 17.795], [5.444, 2.708, 22.498], [6.86, 0.95, 22.98], [2.723, 9.7, 22.686], [4.444, 9.642, 16.486], [5.486, 0.951, 24.446], [8.592, 3.562, 17.81], [5.562, 9.649, 20.308], [8.297, 7.943, 24.507], [6.208, 8.658, 16.04], [7.973, 2.701, 22.693], [3.047, 7.953, 24.505], [2.841, 0.457, 16.462], [4.194, 2.701, 24.084], [2.634, 2.704, 14.965], [1.608, 0.949, 22.98], [1.329, 7.918, 20.921], [3.047, 0.948, 24.505], [1.2, 6.239, 15.754], [0.196, 9.701, 22.494], [5.488, 7.95, 24.45], [8.019, 9.006, 16.678], [2.547, 6.283, 17.263], [3.046, 4.453, 24.515], [4.195, 6.2, 24.083], [4.538, 6.13, 20.412], [5.446, 9.695, 22.491], [4.858, 9.729, 18.452], [2.843, 6.087, 19.345], [2.299, 2.743, 18.44], [0.203, 6.195, 22.501], [7.747, 2.443, 16.389], [0.237, 0.945, 24.453], [7.97, 9.697, 22.697], [0.953, 9.552, 14.433], [9.043, 7.47, 15.826], [3.533, 7.791, 16.528], [9.271, 10.373, 12.836], [5.811, 6.141, 16.503], [9.529, 1.234, 20.73], [5.682, 2.499, 12.291], [4.674, 9.96, 12.43], [7.409, 1.852, 13.614], [0.437, 7.782, 12.452], [1.562, 1.045, 20.846], [3.704, 2.608, 16.907], [2.305, 9.501, 19.707], [1.844, 7.546, 13.973], [0.68, 3.968, 14.664], [10.207, 4.365, 17.065], [5.68, 6.408, 18.831]]}, "structure_after_r2SCAN": {"cell_angstrom": [10.5, 10.5, 30.0], "elements": "Si O Si O O Si Si O Si O O O O Si O Si O O O O Si O Si O O Si Si Si O O O O Si O O Si O O O Si O O O Si O Si O O O O O O O Si Si O O O O O O O Si Si Si O Si O O Si O O Hf Hf Hf Hf Hf O O O Hf Hf O Hf Hf O O O O O O Hf O O O O O O Hf Hf O Hf O O O O O O Hf O O O Hf O Hf O Hf Hf O O O O O Hf O Hf O O O O O Hf Hf O Hf Hf O O O O O O O O O O O O Pb Pb O Pb Pb O O Sm Pb Sm Pb O O", "tags": "11110010100100000000010111100001010100101010001010110011000111111111001122212222211122112112121211111212111212122212112122121212122112212111212211111111111111111", "positions_angstrom": [[7.096, 4.758, 9.32], [3.563, 9.93, 14.153], [8.234, 4.685, 12.01], [8.57, 8.267, 11.186], [0.617, 8.298, 5.977], [5.634, 7.336, 8.658], [5.525, 4.067, 11.663], [6.863, 6.361, 9.107], [9.022, 9.823, 11.296], [8.092, 10.269, 8.053], [0.619, 5.64, 6.113], [4.672, 7.797, 9.884], [3.835, 1.949, 5.487], [0.667, 4.243, 6.943], [4.625, 6.351, 7.832], [8.202, 0.136, 6.459], [4.425, 3.103, 7.728], [7.179, 9.641, 5.647], [0.771, 4.534, 8.541], [8.822, 2.155, 8.687], [4.677, 1.736, 8.567], [5.793, 4.102, 10.028], [8.435, 2.931, 7.321], [2.32, 8.967, 9.94], [4.17, 4.93, 11.882], [2.599, 4.907, 11.702], [2.603, 1.93, 10.82], [1.352, 7.004, 6.573], [7.817, 1.752, 6.336], [5.42, 7.312, 5.485], [9.778, 3.491, 6.621], [10.409, 9.966, 10.526], [3.579, 0.453, 6.13], [8.873, 10.547, 15.373], [2.006, 3.444, 6.51], [6.453, 1.687, 16.858], [9.753, 10.49, 5.978], [1.272, 7.04, 8.206], [5.262, 1.242, 15.857], [5.799, 8.831, 6.052], [2.738, 1.103, 12.203], [2.869, 7.014, 6.024], [8.713, 3.399, 12.819], [7.788, 0.97, 9.102], [6.238, 1.427, 8.891], [0.658, 9.84, 6.475], [8.313, 4.52, 10.364], [2.009, 0.063, 5.92], [9.097, 5.969, 12.466], [0.725, 9.852, 8.084], [7.959, 0.36, 10.591], [7.486, 5.672, 17.446], [3.978, 0.544, 7.708], [3.627, 3.347, 6.332], [9.739, 7.166, 11.595], [1.64, 1.135, 9.784], [5.976, 8.555, 7.645], [4.214, 4.76, 5.734], [7.401, 4.099, 7.844], [1.772, 5.49, 12.894], [10.246, 6.417, 10.208], [4.019, 1.872, 10.033], [9.955, 10.586, 14.206], [0.968, 5.956, 9.33], [3.196, 7.761, 10.577], [2.123, 3.488, 11.048], [1.182, 10.095, 9.595], [6.67, 5.022, 12.326], [4.566, 9.791, 5.569], [4.319, 6.324, 6.229], [3.415, 7.981, 12.125], [2.383, 6.134, 10.34], [6.576, 4.856, 22.657], [9.164, 3.103, 23.755], [3.913, 10.105, 23.748], [9.507, 6.639, 16.975], [9.166, 10.103, 23.753], [8.017, 1.356, 24.181], [5.167, 6.604, 22.172], [2.445, 6.605, 22.368], [1.33, 4.856, 22.659], [0.594, 6.538, 19.953], [3.899, 8.608, 20.325], [2.116, 1.01, 14.317], [9.163, 6.602, 23.754], [5.207, 4.859, 24.132], [8.212, 8.131, 18.057], [6.473, 5.126, 20.44], [-0.043, 8.358, 24.121], [3.614, 5.181, 16.513], [0.147, 1.556, 14.084], [1.33, 8.356, 22.651], [5.796, 2.863, 17.846], [8.015, 4.856, 24.183], [6.602, 8.404, 20.438], [-0.044, 4.851, 24.129], [6.508, 1.25, 20.544], [8.047, 3.143, 19.278], [2.44, 3.086, 19.968], [7.355, 6.765, 19.391], [0.565, 7.339, 18.003], [6.579, 8.351, 22.653], [9.239, 6.061, 19.338], [2.443, 3.108, 22.371], [4.082, 1.789, 19.833], [1.283, 4.742, 20.587], [4.066, 4.421, 19.979], [-0.082, 3.098, 22.173], [5.703, 3.094, 19.946], [7.697, 6.602, 22.361], [7.213, 0.47, 17.568], [5.164, 3.114, 22.172], [6.58, 1.356, 22.653], [2.442, 10.107, 22.36], [4.213, 9.876, 16.236], [5.206, 1.357, 24.12], [8.193, 3.852, 17.494], [5.328, 10.013, 20.008], [8.017, 8.349, 24.181], [5.979, 8.901, 15.782], [7.692, 3.108, 22.366], [2.766, 8.36, 24.178], [2.638, 0.708, 16.228], [3.913, 3.107, 23.758], [2.461, 2.925, 14.666], [1.327, 1.356, 22.654], [1.04, 8.331, 20.598], [2.766, 1.354, 24.179], [0.926, 6.408, 15.6], [-0.085, 10.107, 22.168], [5.207, 8.356, 24.124], [7.785, 9.252, 16.458], [2.312, 6.559, 17.068], [2.766, 4.859, 24.188], [3.915, 6.606, 23.757], [4.307, 6.534, 20.114], [5.166, 10.102, 22.165], [4.591, 10.032, 18.162], [2.588, 6.49, 19.102], [1.938, 3.179, 18.133], [-0.078, 6.601, 22.174], [7.51, 2.653, 16.01], [-0.043, 1.351, 24.127], [7.689, 10.103, 22.371], [0.805, 9.714, 14.397], [8.753, 7.724, 15.549], [3.227, 8.044, 16.181], [9.099, 10.308, 12.824], [5.571, 6.429, 16.178], [9.266, 1.622, 20.424], [5.542, 2.627, 12.332], [4.619, 10.124, 12.308], [7.314, 1.879, 13.599], [0.423, 7.905, 12.303], [1.309, 1.442, 20.515], [3.508, 2.899, 16.692], [2.037, 9.89, 19.394], [1.88, 7.772, 13.937], [0.439, 4.154, 14.477], [9.84, 4.592, 16.792], [5.421, 6.816, 18.505]]}, "notes_on_the_results": {"known_limit": "Where our DFT code holds a lanthanide's 4f shell in the core, it uses pslibrary's PAW files with an added f projector. That projector was set by agreement with VASP, so a repeat in VASP isn't wholly independent. "}, "run_times": ["melt and quench of 2 cells with the learned potential PET-MAD, 64 runs (161 atoms): 2,015 to 6,331 s each on 4 vCPUs (AMD EPYC, Intel Xeon).", "r²SCAN relaxation in our DFT code, 127 runs (161 atoms): 126 to 974 s each on 16 vCPUs (AMD EPYC, Intel Xeon).", "HSE06 single point in our DFT code, 4 runs (161 atoms): 677 to 1,255 s each on 16 vCPUs (AMD EPYC, Intel Xeon)."]}